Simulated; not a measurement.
{"formula": "Sr2MnTiO6", "space_group": "Pm-3m", "property": "refractive index and optical absorption", "method": {"name": "r²SCAN+U by independent particles, moved to HSE06's gap, without excitons, local fields, phonons or spin–orbit coupling", "program": "dft", "known_error": "We have no test on magnets, and in our tests on 54 other crystals with direct gaps over 1.2 eV, it missed the refractive index measured below the gap by 3% on average."}, "notes": ["The onsets share the error of HSE06's gap. In our tests on 44 magnetic insulators of 3d metals, HSE06 missed the measured gap, mostly an edge of absorption, by 0.7 eV on average, and was usually too wide.", "The remaining notes are on the crystal's structure and ground state.", "In our tests on oxides, the gap in r²SCAN with a U missed measured ones by 0.5 eV on average, and was about as often too wide as too narrow.", "r²SCAN+U can choose the wrong magnetic order, or give one to a crystal that really has none."], "caution": "Some of these results are doubtful; see the notes after them.", "structure": {"cell": {"a": 7.71}, "sites": [["Sr", "8g", 0.247, 0.247, 0.247], ["Mn", "1a", 0, 0, 0], ["Mn", "3d", 0.5, 0, 0], ["Ti", "1b", 0.5, 0.5, 0.5], ["Ti", "3c", 0, 0.5, 0.5], ["O", "6e", 0.2489, 0, 0], ["O", "6f", 0.2489, 0.5, 0.5], ["O", "12h", 0.2455, 0.5, 0]], "relaxed_in": "r²SCAN+U (U = 1.7 eV on Mn and 1.4 eV on Ti)", "starting_structure": "a calculated one from the Materials Project"}, "values": {"refractive_index_at_long_wavelengths": 2.38, "electronic_permittivity": 5.68, "refractive_index_at_589_nm": 2.59, "abbe_number": null, "onset_of_direct_absorption_at_1_per_μm_eV": 2.45, "onset_above_band_gap_eV": 0.5, "onset_of_direct_absorption_at_10_per_μm_eV": 2.84, "direct_absorption_at_589_nm_per_μm": 0, "efficiency_of_an_ideal_solar_cell_0.5_μm_thick_by_direct_absorption_percent": 10.5}, "ground_state": {"method": "r²SCAN+U", "program": "dft", "energy_above_hull_meV_per_atom": 16, "magnetic_order": "ferrimagnetic"}, "notes_on_the_results": {"notes": ["Every transition is moved up by 1.04 eV, which makes the least direct gap 1.95 eV, as in HSE06. That is also its band gap.", "The transition across r²SCAN+U's least direct gap, at Γ, is forbidden or nearly so: its Kane energy 2|p|²/m is under 0.01 eV. The first transition at that point whose mean Kane energy is 1 eV or more lies 0.50 eV higher.", "Direct absorption that is under 1 per μm, but can still matter in a thick piece, begins at the least direct gap of 1.95 eV.", "Up to 9 eV, the mean ε₂, smoothed by 0.1 eV, has peaks of 3.4 at 3.0 eV, 7.7 at 5.1 eV and 7.9 at 5.9 eV.", "The index rises by 0.2897 from 656 to 486 nm, for an Abbe number of 5.5, which doesn't count, since the crystal absorbs at or near those wavelengths.", "Sunlight (AM1.5G) offers 15.7 mA/cm² above the band gap of 1.95 eV, of which a film 500 nm thick on a mirror, with no reflection at its front, absorbs 7.0. With only the radiative loss of a perfect absorber with that gap, a film's efficiency would be 10.5%. That is as uncertain as the absorption near the edge.", "The shift exceeds the gap that it corrects, so the strength of the absorption near the edge is uncertain. Where that absorption is strong, the index is uncertain too, even at long wavelengths. In a magnet one shift for all transitions is crude, and those within an ion's own shell, which colour many such crystals, are missing.", "The remaining notes are on the crystal's structure and ground state.", "The crystal lies 16 meV per atom above another structure of this formula, one from the Materials Project in space group Fm-3m."]}, "run_times": {"this_property": ["HSE06 single point with band energies (40 atoms, 3×3×3 k-mesh, bands at 2 k-points, spin-polarised): 57 s on 32 vCPUs (Intel Xeon).", "r²SCAN+U single point with independent-particle optics (40 atoms, 128 k-points, 354 bands, k·p interpolation between the k-points, spin-polarised): 2.5 min on 16 vCPUs (Intel Xeon).", "r²SCAN+U single point with independent-particle optics (40 atoms, 128 k-points, 1 k-point for the optics, 130 empty bands, spin-polarised): 31 s on 16 vCPUs (AMD EPYC).", "Together these used 78 vCPU-minutes."]}}